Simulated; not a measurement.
{"material": "PtAl₂ on β-Ga₂O₃(001)", "family": "contacts to zinc oxide and gallium oxide", "design": {"semiconductor": "beta-Ga2O3", "face": "(001)", "contact": "PtAl2"}, "name": "PtAl₂ on β-Ga₂O₃(001)", "semiconductor": "beta-Ga2O3", "semiconductor_face": "(001)", "contact": "PtAl2", "contact_structure": "relaxed from COD 9009032", "contact_space_group": "Fm-3m", "spin": "none, so any magnetic order is left out", "terminating_element": null, "segregated_element": null, "method": "Periodic cells of alternating semiconductor and contact, each with two interfaces and its own orientation of the contact, which takes the strain. The learned potential PET-MAD chose each cell's endings and arrangement. The DFT code then relaxed all but the semiconductor's middle in r²SCAN (PAW, 480 eV). A barrier joins r²SCAN's Fermi level to the bulk's HSE06 band edges through the electrostatic potential in that middle. It and the interface energy are means of the cell's two interfaces. The interface energy is against the bulk semiconductor and the strained contact, whose strain energy is the learned potential's, at the chemical potentials given, which are in the middle of any range that is left free, and against the pure element for any added atoms. That with no reservoir has each cell at the potentials that favour it least, of those that the two crystals allow. A relaxation has settled once its forces are under 0.12 eV/Å and the next step promises under 0.03 eV, or once they are under 0.35 eV/Å and two steps have gained under 0.03 eV.", "check_against_measurements": {"summary": "This method failed its comparison with measurements on such contacts. Against published electron barriers of 28 contacts on ZnO and β-Ga₂O₃, it was 0.57 eV off (root mean square), and 0.28 eV too low on average. The difference between two contacts was 0.75 eV off, which is worse than the 0.25 eV of predicting none, as it makes barriers vary with the metal far more than measured ones do. Compounds and interface energies are unchecked. That comparison came before the search was made to favour stoichiometric faces, and a rerun of most of its cases was still worse than predicting none. The calculated gaps of ZnO and β-Ga₂O₃ are only 2.50 and 4.19 eV, against a measured 3.35 (as quoted in Allen's thesis, University of Canterbury, 2008) and 4.88 (as quoted by Mock et al., Physical Review B 96, 245205, 2017), so hole barriers are probably too low. So these values are this method's, and aren't known to be a real contact's.", "properties": {}}, "notes": ["every interface is clean and at 0 K; the search lets the outer 3 to 4 Å of each crystal mix, which for a reactive metal can take up most or all of the contact, as that may be only 11 Å thick", "the search is short and can miss the lowest arrangement, and the barriers have no image lowering or band bending", "the k-mesh is shifted to leave out the zone's centre, so states at a band's very edge aren't sampled; a negative barrier means that the Fermi level lies in the band, and its size is rough", "in choosing the cells, any more or less O than a stoichiometric face has was priced at whichever end of the semiconductor's range of chemical potentials favours it least"], "caution": "Some of these results are doubtful; see the notes after them.", "electron_barrier_eV": -0.02, "hole_barrier_eV": 4.2, "hse06_band_gap_eV": 4.19, "interface_energy_J_per_m2": -1.3, "interface_energy_with_no_reservoir_J_per_m2": 0.45, "values_are": "means over the cells", "cells_without_a_result": 0, "barrier_standard_error_eV": 0.19, "barrier_standard_error_is": "from the difference between a cell's two interfaces", "chemical_potentials_against_the_elements_eV": {"Ga": -2.61, "O": -1.74, "Pt": -1.45, "Al": -0.73}, "cells": [{"contact_face": "(110)", "contact_strains_percent": [2.9, -2.1], "area_angstrom2": 74.5, "formula": "Al42Ga64O105Pt19", "electron_barrier_eV": -0.1, "hole_barrier_eV": 4.29, "interface_energy_J_per_m2": -1.49, "rough_electron_barriers_at_the_semiconductors_upper_and_lower_faces_from_the_field_in_its_middle_eV": [-0.35, 0.16], "k_mesh": [4, 2, 1], "largest_force_eV_per_angstrom": 0.066, "relaxation_settled": true, "thickest_mixed_layer_angstrom": 1.5, "contact_atoms": 61, "contact_atoms_over_3.6_angstrom_from_the_semiconductors": 30, "structure_from_the_learned_potential": {"lattice_angstrom": [[-6.077, 0.0, 0.0], [0.0, -12.256, 0.0], [-2.802, -2.729, 37.868]], "species": ["Al", "Al", "Al", "Al", "Pt", "Al", "Al", "Pt", "Pt", "Pt", "O", "Pt", "Al", "Al", "Al", "Al", "Al", "Al", "O", "O", "O", "O", "O", "O", "O", "O", "O", "Ga", "Ga", "O", "Ga", "O", "Ga", "O", "Ga", "Ga", "Ga", "Ga", "O", "O", "O", "O", "O", "O", "O", "O", "Ga", "Ga", "Ga", "Ga", "O", "O", "O", "O", "Ga", "Ga", "Ga", "Ga", "O", "O", "O", "O", "O", "O", "O", "O", "Ga", "Ga", "Ga", "Ga", "O", "O", "O", "O", "Ga", "Ga", "Ga", "Ga", "O", "O", "O", "O", "O", "O", "O", "O", "Ga", "Ga", "Ga", "Ga", "O", "O", "O", "O", "Ga", "Ga", "Ga", "Ga", "O", "O", "O", "O", "O", "O", "O", "O", "Ga", "Ga", "Ga", "Ga", "O", "O", "O", "O", "Ga", "Ga", "Ga", "Ga", "O", "O", "O", "O", "O", "O", "O", "O", "Ga", "Ga", "Ga", "Ga", "O", "O", "O", "O", "Ga", "Ga", "Ga", "Ga", "O", "O", "O", "O", "O", "O", "O", "O", "Ga", "Ga", "Ga", "Ga", "O", "O", "O", "O", "Ga", "Ga", "Ga", "Ga", "O", "O", "O", "O", "O", "O", "O", "O", "Ga", "Ga", "Ga", "Ga", "Ga", "O", "O", "O", "O", "Ga", "Ga", "Ga", "O", "O", "O", "O", "O", "O", "O", "Al", "Al", "Al", "Al", "Al", "Al", "Pt", "O", "Pt", "Pt", "Al", "Al", "Pt", "Al", "Pt", "Al", "Al", "Al", "Al", "Al", "Al", "Al", "Al", "Al", "Pt", "Pt", "Pt", "Al", "Al", "Al", "Al", "Al", "Al", "Pt", "Pt", "Pt", "Al", "Al", "Al", "Al", "Al", "Al", "Pt", "Pt", "Pt"], "cartesian_positions_angstrom": [[-3.568, -8.03, -15.374], [-0.086, -8.085, -14.907], [-3.216, -3.825, -14.839], [-0.068, -3.798, -14.823], [-4.639, -1.719, -14.702], [-3.044, -12.05, -14.687], [-0.164, -12.058, -14.698], [-4.729, -5.874, -14.587], [-4.663, -10.076, -14.551], [-1.914, -6.733, -14.147], [-1.599, -0.057, -13.553], [-1.659, -3.735, -12.984], [-2.919, -8.736, -12.926], [-0.21, -5.737, -12.585], [-3.234, -5.593, -12.49], [-5.759, -9.601, -12.359], [-4.567, -1.085, -12.211], [-1.531, -0.934, -12.034], [-1.414, -9.096, -11.991], [-4.331, -8.573, -11.79], [-0.047, -1.896, -11.695], [-3.012, -1.898, -11.682], [-4.528, -12.187, -10.803], [-0.057, -6.03, -10.822], [-3.128, -6.004, -10.764], [-1.486, -12.097, -10.671], [-5.907, -9.953, -10.224], [-1.439, -9.029, -10.099], [-0.025, -2.806, -10.05], [-4.582, -3.809, -10.062], [-3.061, -2.807, -10.031], [-1.542, -3.814, -9.965], [-4.388, -8.912, -9.971], [-2.949, -9.971, -9.757], [-1.564, -5.736, -9.591], [-6.018, -11.877, -9.549], [-3.029, -11.866, -9.541], [-4.62, -5.7, -9.577], [-1.505, -7.603, -8.944], [-6.056, -1.465, -8.801], [-3.037, -1.449, -8.797], [-4.566, -7.54, -8.823], [-4.56, -11.632, -8.171], [-0.016, -5.512, -8.194], [-3.031, -5.525, -8.17], [-1.474, -11.644, -8.131], [-0.009, -7.394, -7.418], [-1.504, -1.26, -7.381], [-4.547, -1.286, -7.386], [-3.054, -7.379, -7.383], [-0.007, -9.331, -7.287], [-4.546, -3.225, -7.215], [-1.511, -3.2, -7.188], [-3.053, -9.296, -7.144], [-1.529, -10.305, -6.818], [-4.569, -10.309, -6.814], [0.004, -4.194, -6.816], [-3.023, -4.197, -6.812], [-4.58, -7.033, -6.276], [-3.035, -0.908, -6.268], [-1.517, -7.054, -6.297], [0.019, -0.92, -6.266], [-4.566, -10.763, -5.062], [-3.036, -4.655, -5.058], [-1.516, -10.755, -5.06], [-0.0, -4.65, -5.061], [-4.557, -7.505, -4.484], [-3.038, -1.377, -4.484], [-1.519, -7.505, -4.484], [0.0, -1.377, -4.484], [-4.557, -2.371, -4.196], [-3.038, -8.498, -4.196], [-1.519, -2.371, -4.196], [0.0, -8.498, -4.196], [-4.557, -4.28, -3.866], [-3.038, -10.408, -3.866], [-1.519, -4.28, -3.866], [0.0, -10.408, -3.866], [-4.557, -6.171, -3.178], [-3.038, -0.043, -3.178], [-1.519, -6.171, -3.178], [0.0, -0.043, -3.178], [-4.557, -10.242, -2.462], [-3.038, -4.115, -2.462], [-1.519, -10.242, -2.462], [0.0, -4.115, -2.462], [-4.557, -12.133, -1.775], [-3.038, -6.005, -1.775], [-1.519, -12.133, -1.775], [0.0, -6.005, -1.775], [-4.557, -1.787, -1.445], [-3.038, -7.915, -1.445], [-1.519, -1.787, -1.445], [0.0, -7.915, -1.445], [-4.557, -8.908, -1.156], [-3.038, -2.78, -1.156], [-1.519, -8.908, -1.156], [0.0, -2.78, -1.156], [-4.557, -5.652, -0.616], [-3.038, -11.78, -0.616], [-1.519, -5.652, -0.616], [0.0, -11.78, -0.616], [-4.557, -9.376, 0.616], [-3.038, -3.248, 0.616], [-1.519, -9.376, 0.616], [0.0, -3.248, 0.616], [-4.557, -6.119, 1.156], [-3.038, -12.247, 1.156], [-1.519, -6.119, 1.156], [0.0, -12.247, 1.156], [-4.557, -0.985, 1.445], [-3.038, -7.113, 1.445], [-1.519, -0.985, 1.445], [0.0, -7.113, 1.445], [-4.557, -2.894, 1.775], [-3.038, -9.022, 1.775], [-1.519, -2.894, 1.775], [0.0, -9.022, 1.775], [-4.557, -4.785, 2.462], [-3.038, -10.913, 2.462], [-1.519, -4.785, 2.462], [0.0, -10.913, 2.462], [-4.557, -8.857, 3.178], [-3.038, -2.729, 3.178], [-1.519, -8.857, 3.178], [0.0, -2.729, 3.178], [-4.557, -10.747, 3.866], [-3.038, -4.619, 3.866], [-1.519, -10.747, 3.866], [0.0, -4.619, 3.866], [-4.557, -0.401, 4.196], [-3.038, -6.529, 4.196], [-1.519, -0.401, 4.196], [0.0, -6.529, 4.196], [-4.557, -7.522, 4.484], [-3.038, -1.394, 4.484], [-1.519, -7.522, 4.484], [0.0, -1.394, 4.484], [-4.56, -4.283, 5.056], [-3.041, -10.37, 5.069], [-1.518, -4.252, 5.073], [0.005, -10.371, 5.069], [-4.567, -7.935, 6.308], [-3.004, -1.836, 6.278], [-1.531, -7.973, 6.3], [-0.014, -1.833, 6.282], [-4.566, -4.851, 6.758], [-1.524, -4.752, 6.796], [-6.062, -10.781, 6.836], [-3.032, -10.778, 6.837], [-1.51, -11.759, 7.2], [-4.547, -11.79, 7.202], [-3.026, -5.703, 7.278], [-0.029, -5.714, 7.29], [-4.543, -1.426, 7.321], [-1.512, -1.389, 7.404], [-0.012, -7.678, 7.461], [-3.056, -7.661, 7.471], [-4.534, -3.39, 7.971], [-1.5, -3.435, 8.232], [-0.002, -9.518, 8.238], [-3.052, -9.522, 8.243], [-0.047, -1.326, 8.814], [-2.985, -1.324, 8.814], [-1.557, -7.477, 8.854], [-4.551, -7.444, 8.911], [-5.939, -3.205, 9.286], [-3.124, -3.231, 9.298], [-4.646, -9.316, 9.682], [-1.625, -9.36, 9.694], [-1.408, -6.012, 9.878], [-5.957, -4.952, 10.07], [-4.589, -11.265, 10.066], [-1.53, -11.272, 10.084], [-2.94, -4.964, 10.119], [-0.014, -0.025, 10.178], [-3.059, -0.009, 10.176], [-4.418, -6.327, 10.416], [-4.526, -2.828, 10.491], [-0.16, -8.853, 10.814], [-3.14, -9.094, 10.891], [-2.966, -1.063, 11.714], [-6.034, -1.056, 11.721], [-1.322, -6.174, 11.777], [-1.396, -3.484, 11.803], [-0.026, -4.743, 12.068], [-4.496, -2.002, 12.074], [-2.654, -4.846, 12.207], [-0.399, -7.863, 12.309], [-1.456, -1.725, 12.506], [-3.424, -8.834, 12.68], [-4.457, -6.535, 12.826], [-4.271, -10.271, 13.482], [-4.422, -3.834, 13.645], [-1.44, -8.672, 14.451], [-5.799, -10.577, 14.519], [-2.917, -10.719, 14.691], [-1.344, -0.424, 14.738], [-2.959, -6.637, 14.813], [-1.41, -4.61, 14.851], [-5.925, -6.634, 14.856], [-6.015, -2.458, 14.92], [-2.814, -2.429, 14.93], [-6.05, -8.695, 16.75], [-5.954, -0.422, 16.818], [-5.948, -4.608, 16.876], [-2.877, -0.427, 16.827], [-2.909, -4.621, 16.883], [-2.832, -8.679, 16.761], [-4.413, -2.543, 16.848], [-4.432, -6.69, 16.919], [-4.433, -10.66, 16.793], [-2.944, -10.704, 18.907], [-2.922, -2.527, 18.919], [-2.91, -6.623, 18.955], [-5.917, -2.532, 18.909], [-5.953, -6.618, 18.939], [-5.934, -10.698, 18.902], [-1.382, -4.57, 18.937], [-1.401, -8.668, 18.886], [-1.388, -0.495, 18.911], [-5.965, -0.603, 20.983], [-5.982, -4.537, 21.036], [-5.979, -8.578, 20.974], [-2.844, -4.549, 21.041], [-2.857, -8.65, 21.026], [-2.861, -0.515, 21.022], [-4.425, -6.591, 21.012], [-4.437, -10.691, 20.947], [-4.401, -2.545, 21.022]]}, "structure_relaxed_in_r2scan": {"lattice_angstrom": [[-6.077, 0.0, 0.0], [0.0, -12.256, 0.0], [-2.892, -2.802, 37.848]], "species": ["Al", "Al", "Al", "Al", "Pt", "Al", "Al", "Pt", "Pt", "Pt", "O", "Pt", "Al", "Al", "Al", "Al", "Al", "Al", "O", "O", "O", "O", "O", "O", "O", "O", "O", "Ga", "Ga", "O", "Ga", "O", "Ga", "O", "Ga", "Ga", "Ga", "Ga", "O", "O", "O", "O", "O", "O", "O", "O", "Ga", "Ga", "Ga", "Ga", "O", "O", "O", "O", "Ga", "Ga", "Ga", "Ga", "O", "O", "O", "O", "O", "O", "O", "O", "Ga", "Ga", "Ga", "Ga", "O", "O", "O", "O", "Ga", "Ga", "Ga", "Ga", "O", "O", "O", "O", "O", "O", "O", "O", "Ga", "Ga", "Ga", "Ga", "O", "O", "O", "O", "Ga", "Ga", "Ga", "Ga", "O", "O", "O", "O", "O", "O", "O", "O", "Ga", "Ga", "Ga", "Ga", "O", "O", "O", "O", "Ga", "Ga", "Ga", "Ga", "O", "O", "O", "O", "O", "O", "O", "O", "Ga", "Ga", "Ga", "Ga", "O", "O", "O", "O", "Ga", "Ga", "Ga", "Ga", "O", "O", "O", "O", "O", "O", "O", "O", "Ga", "Ga", "Ga", "Ga", "O", "O", "O", "O", "Ga", "Ga", "Ga", "Ga", "O", "O", "O", "O", "O", "O", "O", "O", "Ga", "Ga", "Ga", "Ga", "Ga", "O", "O", "O", "O", "Ga", "Ga", "Ga", "O", "O", "O", "O", "O", "O", "O", "Al", "Al", "Al", "Al", "Al", "Al", "Pt", "O", "Pt", "Pt", "Al", "Al", "Pt", "Al", "Pt", "Al", "Al", "Al", "Al", "Al", "Al", "Al", "Al", "Al", "Pt", "Pt", "Pt", "Al", "Al", "Al", "Al", "Al", "Al", "Pt", "Pt", "Pt", "Al", "Al", "Al", "Al", "Al", "Al", "Pt", "Pt", "Pt"], "cartesian_positions_angstrom": [[-3.308, -7.957, -15.317], [0.211, -7.953, -15.316], [-3.127, -3.74, -14.872], [0.04, -3.744, -14.873], [-4.582, -1.633, -14.68], [-2.966, -11.978, -14.735], [-0.124, -11.98, -14.734], [-4.581, -5.774, -14.595], [-4.587, -10.0, -14.728], [-1.549, -7.141, -13.906], [-1.546, 0.053, -13.53], [-1.542, -3.664, -13.026], [-3.073, -8.952, -12.893], [-0.086, -5.646, -12.587], [-3.005, -5.642, -12.585], [-6.084, -8.956, -12.892], [-4.576, -1.066, -12.213], [-1.537, -0.882, -12.042], [-1.54, -9.306, -11.907], [-4.579, -8.604, -11.832], [-0.059, -1.845, -11.645], [-3.015, -1.844, -11.644], [-4.573, -12.182, -10.744], [-0.0, -5.951, -10.799], [-3.079, -5.95, -10.797], [-1.534, -12.108, -10.615], [-6.053, -9.959, -9.72], [-1.536, -9.098, -10.064], [-0.025, -2.79, -10.046], [-4.575, -3.774, -9.981], [-3.048, -2.79, -10.046], [-1.536, -3.789, -9.881], [-4.574, -8.959, -10.034], [-3.094, -9.959, -9.719], [-1.538, -5.731, -9.63], [-6.06, -11.859, -9.526], [-3.083, -11.859, -9.528], [-4.577, -5.698, -9.608], [-1.534, -7.601, -8.925], [-6.082, -1.463, -8.757], [-3.053, -1.463, -8.757], [-4.57, -7.549, -8.839], [-4.566, -11.668, -8.091], [-0.017, -5.52, -8.166], [-3.04, -5.522, -8.166], [-1.528, -11.655, -8.065], [-0.002, -7.384, -7.431], [-1.525, -1.258, -7.383], [-4.564, -1.282, -7.381], [-3.048, -7.385, -7.432], [-0.004, -9.288, -7.072], [-4.562, -3.219, -7.129], [-1.524, -3.198, -7.102], [-3.045, -9.289, -7.072], [-1.524, -10.302, -6.799], [-4.562, -10.306, -6.81], [-0.01, -4.208, -6.82], [-3.038, -4.209, -6.82], [-4.562, -7.02, -6.264], [-3.048, -0.92, -6.239], [-1.524, -7.036, -6.28], [-0.0, -0.92, -6.239], [-4.558, -10.759, -5.028], [-3.039, -4.639, -5.032], [-1.52, -10.758, -5.02], [-0.002, -4.639, -5.032], [-4.557, -7.505, -4.484], [-3.038, -1.377, -4.484], [-1.519, -7.505, -4.484], [0.0, -1.377, -4.484], [-4.557, -2.371, -4.196], [-3.038, -8.498, -4.196], [-1.519, -2.371, -4.196], [0.0, -8.498, -4.196], [-4.557, -4.28, -3.866], [-3.038, -10.408, -3.866], [-1.519, -4.28, -3.866], [0.0, -10.408, -3.866], [-4.557, -6.171, -3.178], [-3.038, -0.043, -3.178], [-1.519, -6.171, -3.178], [0.0, -0.043, -3.178], [-4.557, -10.242, -2.462], [-3.038, -4.115, -2.462], [-1.519, -10.242, -2.462], [0.0, -4.115, -2.462], [-4.557, -12.133, -1.775], [-3.038, -6.005, -1.775], [-1.519, -12.133, -1.775], [0.0, -6.005, -1.775], [-4.557, -1.787, -1.445], [-3.038, -7.915, -1.445], [-1.519, -1.787, -1.445], [0.0, -7.915, -1.445], [-4.557, -8.908, -1.156], [-3.038, -2.78, -1.156], [-1.519, -8.908, -1.156], [0.0, -2.78, -1.156], [-4.557, -5.652, -0.616], [-3.038, -11.78, -0.616], [-1.519, -5.652, -0.616], [0.0, -11.78, -0.616], [-4.557, -9.376, 0.616], [-3.038, -3.248, 0.616], [-1.519, -9.376, 0.616], [0.0, -3.248, 0.616], [-4.557, -6.119, 1.156], [-3.038, -12.247, 1.156], [-1.519, -6.119, 1.156], [0.0, -12.247, 1.156], [-4.557, -0.985, 1.445], [-3.038, -7.113, 1.445], [-1.519, -0.985, 1.445], [0.0, -7.113, 1.445], [-4.557, -2.894, 1.775], [-3.038, -9.022, 1.775], [-1.519, -2.894, 1.775], [0.0, -9.022, 1.775], [-4.557, -4.785, 2.462], [-3.038, -10.913, 2.462], [-1.519, -4.785, 2.462], [0.0, -10.913, 2.462], [-4.557, -8.857, 3.178], [-3.038, -2.729, 3.178], [-1.519, -8.857, 3.178], [0.0, -2.729, 3.178], [-4.557, -10.747, 3.866], [-3.038, -4.619, 3.866], [-1.519, -10.747, 3.866], [0.0, -4.619, 3.866], [-4.557, -0.401, 4.196], [-3.038, -6.529, 4.196], [-1.519, -0.401, 4.196], [0.0, -6.529, 4.196], [-4.557, -7.522, 4.484], [-3.038, -1.394, 4.484], [-1.519, -7.522, 4.484], [0.0, -1.394, 4.484], [-4.563, -4.278, 5.02], [-3.038, -10.388, 5.039], [-1.516, -4.261, 5.03], [0.004, -10.392, 5.04], [-4.57, -7.981, 6.282], [-3.009, -1.83, 6.258], [-1.522, -7.996, 6.28], [-0.004, -1.82, 6.262], [-4.568, -4.824, 6.754], [-1.527, -4.745, 6.785], [-6.063, -10.782, 6.838], [-3.025, -10.777, 6.836], [-1.508, -11.774, 7.141], [-4.543, -11.786, 7.142], [-3.032, -5.741, 7.111], [-0.025, -5.72, 7.216], [-4.539, -1.421, 7.34], [-1.511, -1.407, 7.404], [-0.006, -7.68, 7.479], [-3.057, -7.668, 7.473], [-4.54, -3.381, 7.954], [-1.494, -3.394, 8.153], [-0.005, -9.53, 8.229], [-3.034, -9.526, 8.225], [-0.03, -1.312, 8.791], [-3.002, -1.315, 8.793], [-1.547, -7.463, 8.845], [-4.559, -7.454, 8.878], [-5.946, -3.204, 9.277], [-3.112, -3.246, 9.306], [-4.669, -9.309, 9.711], [-1.638, -9.365, 9.705], [-1.456, -6.015, 9.94], [-5.997, -4.947, 10.066], [-4.601, -11.273, 10.055], [-1.54, -11.283, 10.07], [-2.998, -5.049, 9.819], [-0.024, -0.04, 10.199], [-3.069, -0.023, 10.194], [-4.388, -6.278, 10.393], [-4.525, -2.84, 10.473], [-0.169, -8.852, 10.81], [-3.155, -9.108, 10.89], [-2.98, -1.1, 11.705], [-6.043, -1.109, 11.706], [-1.315, -6.175, 11.807], [-1.446, -3.523, 11.881], [-0.018, -4.742, 12.056], [-4.498, -2.066, 12.082], [-2.533, -4.855, 12.684], [-0.401, -7.889, 12.347], [-1.466, -1.723, 12.553], [-3.41, -8.848, 12.709], [-4.426, -6.557, 12.812], [-4.277, -10.287, 13.497], [-4.543, -3.829, 13.708], [-1.45, -8.676, 14.435], [-5.821, -10.57, 14.541], [-2.923, -10.704, 14.722], [-1.375, -0.437, 14.743], [-2.966, -6.669, 14.886], [-1.378, -4.67, 14.936], [-5.886, -6.656, 14.872], [-6.103, -2.468, 15.006], [-2.812, -2.474, 14.939], [-6.069, -8.695, 16.725], [-5.933, -0.405, 16.79], [-5.901, -4.634, 16.957], [-2.924, -0.43, 16.796], [-2.921, -4.634, 16.933], [-2.823, -8.693, 16.752], [-4.42, -2.57, 16.82], [-4.43, -6.71, 16.957], [-4.446, -10.638, 16.786], [-2.892, -10.722, 18.866], [-2.917, -2.525, 18.875], [-2.866, -6.603, 18.945], [-5.945, -2.523, 18.873], [-6.005, -6.613, 18.944], [-5.991, -10.718, 18.867], [-1.392, -4.546, 18.949], [-1.4, -8.66, 18.868], [-1.395, -0.507, 18.814], [-5.98, -0.583, 20.871], [-6.004, -4.529, 21.041], [-6.0, -8.58, 20.946], [-2.864, -4.529, 21.039], [-2.875, -8.584, 20.939], [-2.889, -0.58, 20.871], [-4.435, -6.578, 20.975], [-4.441, -10.661, 20.85], [-4.433, -2.554, 20.978]]}}, {"contact_face": "(110)", "contact_strains_percent": [6.0, -5.0], "area_angstrom2": 74.5, "formula": "Al41Ga64O104Pt21", "electron_barrier_eV": 0.09, "hole_barrier_eV": 4.1, "interface_energy_J_per_m2": -1.4, "rough_electron_barriers_at_the_semiconductors_upper_and_lower_faces_from_the_field_in_its_middle_eV": [0.4, -0.23], "k_mesh": [4, 4, 1], "largest_force_eV_per_angstrom": 0.072, "relaxation_settled": true, "thickest_mixed_layer_angstrom": 1.7, "contact_atoms": 62, "contact_atoms_over_3.6_angstrom_from_the_semiconductors": 33, "structure_from_the_learned_potential": {"lattice_angstrom": [[4.557, 6.128, 0.0], [-7.596, 6.128, 0.0], [4.072, -0.412, 37.922]], "species": ["Al", "Pt", "Al", "Al", "Al", "Al", "Pt", "Al", "Pt", "Pt", "Pt", "O", "Al", "Pt", "Al", "Al", "Al", "Al", "Al", "O", "O", "O", "O", "O", "O", "O", "Ga", "Ga", "Ga", "O", "O", "Ga", "O", "O", "Ga", "Ga", "Ga", "Ga", "O", "O", "O", "O", "O", "O", "O", "O", "Ga", "Ga", "Ga", "Ga", "O", "O", "O", "O", "Ga", "Ga", "Ga", "Ga", "O", "O", "O", "O", "O", "O", "O", "O", "Ga", "Ga", "Ga", "Ga", "O", "O", "O", "O", "Ga", "Ga", "Ga", "Ga", "O", "O", "O", "O", "O", "O", "O", "O", "Ga", "Ga", "Ga", "Ga", "O", "O", "O", "O", "Ga", "Ga", "Ga", "Ga", "O", "O", "O", "O", "O", "O", "O", "O", "Ga", "Ga", "Ga", "Ga", "O", "O", "O", "O", "Ga", "Ga", "Ga", "Ga", "O", "O", "O", "O", "O", "O", "O", "O", "Ga", "Ga", "Ga", "Ga", "O", "O", "O", "O", "Ga", "Ga", "Ga", "Ga", "O", "O", "O", "O", "O", "O", "O", "O", "Ga", "Ga", "Ga", "Ga", "O", "O", "O", "O", "Ga", "Ga", "Ga", "Ga", "O", "O", "O", "O", "O", "O", "O", "O", "Ga", "Ga", "Ga", "Ga", "O", "O", "Ga", "O", "Ga", "O", "Ga", "Ga", "O", "O", "O", "O", "O", "O", "O", "Al", "Al", "Al", "Al", "Al", "Pt", "Pt", "O", "Pt", "Al", "Al", "Pt", "Pt", "Pt", "Al", "Al", "Al", "Al", "Al", "Al", "Al", "Al", "Al", "Al", "Pt", "Pt", "Pt", "Al", "Al", "Al", "Al", "Al", "Al", "Pt", "Pt", "Pt", "Al", "Al", "Al", "Al", "Al", "Al", "Pt", "Pt", "Pt"], "cartesian_positions_angstrom": [[-3.569, 6.269, -15.084], [-2.623, 8.757, -15.001], [-2.606, 2.045, -14.822], [-1.9, 11.156, -14.962], [-0.006, 3.043, -14.736], [2.994, 4.028, -14.737], [-2.037, 4.483, -14.686], [-1.024, 6.944, -14.573], [1.06, 5.678, -14.663], [-0.677, 0.472, -14.381], [-5.444, 7.605, -14.36], [-0.954, 7.224, -12.752], [-1.408, 8.967, -12.773], [1.374, 3.688, -12.702], [-3.349, 4.981, -12.456], [2.7, 5.725, -12.401], [0.685, 1.141, -12.396], [-0.383, 5.58, -12.143], [-4.237, 8.12, -12.175], [-4.656, 3.797, -11.964], [-2.908, 9.304, -11.853], [-1.827, 4.555, -11.579], [-3.756, 6.477, -11.49], [-6.416, 6.414, -10.891], [2.945, 6.238, -10.734], [-0.013, 6.177, -10.514], [1.406, 3.476, -10.308], [-0.006, 9.403, -10.154], [-1.585, 3.435, -10.115], [-4.626, 8.429, -10.093], [1.522, 8.458, -9.961], [-3.031, 9.389, -9.98], [-0.107, 2.417, -9.874], [-1.495, 8.39, -9.828], [-4.788, 6.515, -9.768], [1.524, 6.552, -9.471], [-0.122, 0.508, -9.517], [-1.382, 6.592, -9.258], [-4.591, 4.742, -9.033], [-3.059, 10.819, -8.873], [1.528, 4.646, -8.819], [-1.556, 4.712, -8.762], [-3.042, 6.758, -8.24], [-6.114, 6.733, -8.212], [3.017, 6.743, -8.128], [0.071, 6.754, -8.007], [-3.032, 4.891, -7.414], [-1.546, 11.004, -7.432], [3.022, 4.813, -7.421], [0.025, 4.812, -7.361], [-4.545, 9.015, -7.239], [-3.038, 2.97, -7.184], [-1.522, 9.076, -7.186], [-0.002, 2.913, -7.133], [-6.071, 8.052, -6.838], [-3.033, 8.054, -6.824], [-1.534, 1.958, -6.797], [0.01, 8.145, -6.75], [-3.053, 11.323, -6.292], [-4.568, 5.202, -6.318], [1.542, 5.18, -6.266], [-1.518, 5.234, -6.263], [-0.0, 7.62, -5.031], [-1.53, 1.48, -5.051], [-3.036, 7.605, -5.068], [-6.07, 7.603, -5.072], [-3.038, 10.878, -4.484], [-4.557, 4.751, -4.484], [1.519, 4.751, -4.484], [-1.519, 4.751, -4.484], [0.0, 3.757, -4.196], [-4.557, 9.885, -4.196], [-3.038, 3.757, -4.196], [-1.519, 9.885, -4.196], [0.0, 1.848, -3.866], [-4.557, 7.976, -3.866], [1.519, 7.976, -3.866], [-1.519, 7.976, -3.866], [-3.038, 12.213, -3.178], [-4.557, 6.085, -3.178], [1.519, 6.085, -3.178], [-1.519, 6.085, -3.178], [0.0, 8.141, -2.462], [-1.519, 2.013, -2.462], [-3.038, 8.141, -2.462], [-6.076, 8.141, -2.462], [0.0, 6.251, -1.775], [3.038, 6.251, -1.775], [-3.038, 6.251, -1.775], [-6.076, 6.251, -1.775], [0.0, 4.341, -1.445], [3.038, 4.341, -1.445], [-3.038, 4.341, -1.445], [-1.519, 10.469, -1.445], [0.0, 9.476, -1.156], [-1.519, 3.348, -1.156], [-3.038, 9.476, -1.156], [1.519, 3.348, -1.156], [0.0, 0.476, -0.616], [-4.557, 6.604, -0.616], [1.519, 6.604, -0.616], [-1.519, 6.604, -0.616], [0.0, 9.008, 0.616], [-1.519, 2.88, 0.616], [-3.038, 9.008, 0.616], [1.519, 2.88, 0.616], [0.0, 0.008, 1.156], [-4.557, 6.136, 1.156], [1.519, 6.136, 1.156], [-1.519, 6.136, 1.156], [0.0, 5.143, 1.445], [3.038, 5.143, 1.445], [-3.038, 5.143, 1.445], [-6.076, 5.143, 1.445], [0.0, 3.233, 1.775], [-4.557, 9.361, 1.775], [-3.038, 3.233, 1.775], [-1.519, 9.361, 1.775], [0.0, 1.343, 2.462], [-4.557, 7.471, 2.462], [1.519, 7.471, 2.462], [-1.519, 7.471, 2.462], [0.0, 9.527, 3.178], [-1.519, 3.399, 3.178], [-3.038, 9.527, 3.178], [1.519, 3.399, 3.178], [0.0, 7.636, 3.866], [-1.519, 1.509, 3.866], [-3.038, 7.636, 3.866], [-6.076, 7.636, 3.866], [0.0, 5.727, 4.196], [3.038, 5.727, 4.196], [-3.038, 5.727, 4.196], [-6.076, 5.727, 4.196], [-4.557, 4.734, 4.484], [-1.519, 4.734, 4.484], [-3.038, 10.861, 4.484], [1.519, 4.734, 4.484], [0.01, 1.872, 5.048], [-4.559, 8.001, 5.048], [1.52, 8.001, 5.05], [-1.527, 8.009, 5.036], [-4.562, 4.26, 6.261], [-1.512, 4.262, 6.266], [-3.054, 10.408, 6.277], [1.53, 4.28, 6.286], [-1.527, 7.529, 6.786], [-4.559, 7.56, 6.808], [0.017, 1.417, 6.808], [1.522, 7.523, 6.809], [-0.008, 6.538, 7.102], [3.055, 6.565, 7.157], [-3.052, 6.553, 7.179], [-6.064, 6.553, 7.202], [-3.039, 4.618, 7.375], [-1.526, 10.73, 7.388], [0.011, 4.644, 7.409], [3.031, 4.657, 7.442], [-1.539, 8.845, 8.118], [0.017, 2.758, 8.142], [-3.036, 2.735, 8.139], [-4.559, 8.866, 8.174], [-1.57, 4.799, 8.798], [-4.557, 4.75, 8.808], [-3.013, 10.924, 8.845], [1.553, 4.852, 8.885], [-3.027, 9.04, 9.506], [-1.512, 2.924, 9.486], [0.045, 8.997, 9.54], [1.491, 2.997, 9.563], [0.005, 7.112, 9.783], [3.075, 7.165, 9.912], [-4.623, 6.165, 9.953], [-3.087, 7.145, 9.994], [-1.522, 6.18, 10.004], [-6.106, 7.213, 10.016], [-3.038, 12.287, 10.094], [1.517, 6.158, 10.314], [-0.048, 3.435, 10.694], [-1.487, 9.266, 10.684], [-4.564, 9.383, 10.764], [-2.965, 3.06, 10.812], [-4.609, 5.285, 11.637], [-2.933, 11.36, 11.746], [-1.675, 5.522, 11.766], [-1.458, 10.392, 12.006], [-0.257, 4.405, 12.168], [3.127, 4.372, 12.159], [-2.514, 2.31, 12.346], [-3.223, 5.97, 12.538], [1.53, 6.067, 12.776], [-4.451, 8.099, 12.954], [-1.624, 9.736, 13.64], [-0.576, 2.894, 14.08], [-3.02, 9.008, 14.636], [3.255, 6.537, 14.717], [2.31, 4.109, 14.7], [1.301, 8.166, 14.761], [-4.072, 6.188, 14.861], [-6.03, 7.777, 14.852], [-2.344, 4.456, 14.896], [0.38, 5.698, 14.932], [-0.436, 9.941, 14.988], [-2.921, 6.875, 16.97], [-3.98, 10.824, 16.835], [-1.923, 2.675, 16.895], [-5.6, 5.674, 16.918], [0.942, 3.566, 16.868], [-0.096, 7.67, 16.815], [-0.008, 1.082, 16.789], [-1.02, 5.193, 16.888], [-1.98, 9.307, 16.927], [-6.304, 7.789, 18.983], [0.374, 5.814, 18.912], [-0.664, 9.908, 19.017], [3.203, 6.602, 18.948], [-2.419, 4.622, 18.912], [-3.384, 8.718, 19.023], [1.267, 8.264, 18.895], [-4.315, 6.257, 19.049], [2.25, 4.147, 18.973], [-1.849, 2.748, 20.876], [-2.994, 6.854, 21.137], [-4.067, 10.817, 21.106], [-0.102, 7.74, 20.917], [-5.582, 5.617, 21.114], [0.862, 3.543, 21.051], [-2.04, 9.288, 21.129], [-0.042, 1.029, 21.149], [-1.025, 5.253, 20.962]]}, "structure_relaxed_in_r2scan": {"lattice_angstrom": [[4.557, 6.128, 0.0], [-7.596, 6.128, 0.0], [4.107, -0.463, 37.913]], "species": ["Al", "Pt", "Al", "Al", "Al", "Al", "Pt", "Al", "Pt", "Pt", "Pt", "O", "Al", "Pt", "Al", "Al", "Al", "Al", "Al", "O", "O", "O", "O", "O", "O", "O", "Ga", "Ga", "Ga", "O", "O", "Ga", "O", "O", "Ga", "Ga", "Ga", "Ga", "O", "O", "O", "O", "O", "O", "O", "O", "Ga", "Ga", "Ga", "Ga", "O", "O", "O", "O", "Ga", "Ga", "Ga", "Ga", "O", "O", "O", "O", "O", "O", "O", "O", "Ga", "Ga", "Ga", "Ga", "O", "O", "O", "O", "Ga", "Ga", "Ga", "Ga", "O", "O", "O", "O", "O", "O", "O", "O", "Ga", "Ga", "Ga", "Ga", "O", "O", "O", "O", "Ga", "Ga", "Ga", "Ga", "O", "O", "O", "O", "O", "O", "O", "O", "Ga", "Ga", "Ga", "Ga", "O", "O", "O", "O", "Ga", "Ga", "Ga", "Ga", "O", "O", "O", "O", "O", "O", "O", "O", "Ga", "Ga", "Ga", "Ga", "O", "O", "O", "O", "Ga", "Ga", "Ga", "Ga", "O", "O", "O", "O", "O", "O", "O", "O", "Ga", "Ga", "Ga", "Ga", "O", "O", "O", "O", "Ga", "Ga", "Ga", "Ga", "O", "O", "O", "O", "O", "O", "O", "O", "Ga", "Ga", "Ga", "Ga", "O", "O", "Ga", "O", "Ga", "O", "Ga", "Ga", "O", "O", "O", "O", "O", "O", "O", "Al", "Al", "Al", "Al", "Al", "Pt", "Pt", "O", "Pt", "Al", "Al", "Pt", "Pt", "Pt", "Al", "Al", "Al", "Al", "Al", "Al", "Al", "Al", "Al", "Al", "Pt", "Pt", "Pt", "Al", "Al", "Al", "Al", "Al", "Al", "Pt", "Pt", "Pt", "Al", "Al", "Al", "Al", "Al", "Al", "Pt", "Pt", "Pt"], "cartesian_positions_angstrom": [[-3.574, 6.319, -15.127], [-2.677, 8.786, -14.982], [-2.672, 2.12, -14.827], [-1.99, 11.185, -14.96], [-0.075, 3.071, -14.692], [2.951, 4.085, -14.764], [-2.055, 4.546, -14.673], [-1.066, 7.015, -14.554], [0.911, 5.613, -14.562], [-0.82, 0.494, -14.355], [-5.586, 7.587, -14.557], [-0.961, 7.315, -12.723], [-1.424, 9.053, -12.788], [1.416, 3.577, -12.671], [-3.344, 4.978, -12.506], [2.677, 5.69, -12.371], [0.692, 1.097, -12.458], [-0.41, 5.644, -12.175], [-4.085, 8.101, -12.607], [-4.669, 3.844, -11.935], [-2.926, 9.276, -11.816], [-1.856, 4.634, -11.524], [-3.812, 6.546, -11.63], [-6.457, 6.386, -10.916], [2.921, 6.218, -10.701], [-0.005, 6.196, -10.52], [1.459, 3.39, -10.271], [-0.01, 9.426, -10.15], [-1.561, 3.446, -10.134], [-4.651, 8.384, -9.752], [1.525, 8.489, -9.927], [-3.09, 9.316, -9.979], [-0.115, 2.403, -9.819], [-1.488, 8.413, -9.769], [-4.828, 6.522, -9.944], [1.519, 6.559, -9.47], [-0.139, 0.488, -9.513], [-1.352, 6.604, -9.248], [-4.566, 4.817, -9.065], [-3.076, 10.781, -8.856], [1.517, 4.636, -8.777], [-1.519, 4.71, -8.741], [-2.93, 6.756, -8.126], [-6.175, 6.712, -8.177], [3.006, 6.738, -8.102], [0.092, 6.767, -7.99], [-3.007, 4.925, -7.411], [-1.553, 11.032, -7.448], [3.016, 4.809, -7.423], [0.042, 4.804, -7.372], [-4.548, 9.034, -7.076], [-3.03, 2.997, -7.136], [-1.506, 9.119, -7.118], [0.011, 2.916, -7.06], [-6.068, 8.026, -6.841], [-3.012, 8.079, -6.806], [-1.529, 1.963, -6.805], [0.019, 8.158, -6.756], [-3.057, 11.324, -6.269], [-4.561, 5.208, -6.304], [1.54, 5.203, -6.241], [-1.49, 5.223, -6.238], [0.002, 7.642, -5.015], [-1.532, 1.501, -5.032], [-3.026, 7.616, -5.033], [-6.072, 7.602, -5.04], [-3.038, 10.878, -4.484], [-4.557, 4.751, -4.484], [1.519, 4.751, -4.484], [-1.519, 4.751, -4.484], [0.0, 3.757, -4.196], [-4.557, 9.885, -4.196], [-3.038, 3.757, -4.196], [-1.519, 9.885, -4.196], [0.0, 1.848, -3.866], [-4.557, 7.976, -3.866], [1.519, 7.976, -3.866], [-1.519, 7.976, -3.866], [-3.038, 12.213, -3.178], [-4.557, 6.085, -3.178], [1.519, 6.085, -3.178], [-1.519, 6.085, -3.178], [0.0, 8.141, -2.462], [-1.519, 2.013, -2.462], [-3.038, 8.141, -2.462], [-6.076, 8.141, -2.462], [0.0, 6.251, -1.775], [3.038, 6.251, -1.775], [-3.038, 6.251, -1.775], [-6.076, 6.251, -1.775], [0.0, 4.341, -1.445], [3.038, 4.341, -1.445], [-3.038, 4.341, -1.445], [-1.519, 10.469, -1.445], [0.0, 9.476, -1.156], [-1.519, 3.348, -1.156], [-3.038, 9.476, -1.156], [1.519, 3.348, -1.156], [0.0, 0.476, -0.616], [-4.557, 6.604, -0.616], [1.519, 6.604, -0.616], [-1.519, 6.604, -0.616], [0.0, 9.008, 0.616], [-1.519, 2.88, 0.616], [-3.038, 9.008, 0.616], [1.519, 2.88, 0.616], [0.0, 0.008, 1.156], [-4.557, 6.136, 1.156], [1.519, 6.136, 1.156], [-1.519, 6.136, 1.156], [0.0, 5.143, 1.445], [3.038, 5.143, 1.445], [-3.038, 5.143, 1.445], [-6.076, 5.143, 1.445], [0.0, 3.233, 1.775], [-4.557, 9.361, 1.775], [-3.038, 3.233, 1.775], [-1.519, 9.361, 1.775], [0.0, 1.343, 2.462], [-4.557, 7.471, 2.462], [1.519, 7.471, 2.462], [-1.519, 7.471, 2.462], [0.0, 9.527, 3.178], [-1.519, 3.399, 3.178], [-3.038, 9.527, 3.178], [1.519, 3.399, 3.178], [0.0, 7.636, 3.866], [-1.519, 1.509, 3.866], [-3.038, 7.636, 3.866], [-6.076, 7.636, 3.866], [0.0, 5.727, 4.196], [3.038, 5.727, 4.196], [-3.038, 5.727, 4.196], [-6.076, 5.727, 4.196], [-4.557, 4.734, 4.484], [-1.519, 4.734, 4.484], [-3.038, 10.861, 4.484], [1.519, 4.734, 4.484], [0.008, 1.859, 5.024], [-4.557, 7.989, 5.02], [1.521, 7.994, 5.025], [-1.524, 7.996, 5.016], [-4.556, 4.26, 6.25], [-1.509, 4.262, 6.25], [-3.044, 10.404, 6.256], [1.529, 4.27, 6.256], [-1.523, 7.535, 6.792], [-4.554, 7.554, 6.799], [0.017, 1.412, 6.807], [1.523, 7.527, 6.808], [-0.004, 6.538, 7.038], [3.054, 6.551, 7.077], [-3.044, 6.542, 7.106], [-6.06, 6.544, 7.131], [-3.032, 4.616, 7.395], [-1.52, 10.732, 7.406], [0.02, 4.648, 7.421], [3.034, 4.647, 7.44], [-1.531, 8.855, 8.1], [0.022, 2.755, 8.112], [-3.029, 2.736, 8.119], [-4.551, 8.87, 8.116], [-1.556, 4.804, 8.782], [-4.541, 4.763, 8.805], [-2.995, 10.938, 8.805], [1.535, 4.856, 8.818], [-3.02, 9.049, 9.509], [-1.494, 2.915, 9.487], [0.055, 8.998, 9.562], [1.506, 2.987, 9.545], [0.003, 7.105, 9.741], [3.089, 7.144, 9.831], [-4.594, 6.163, 10.008], [-3.066, 7.149, 9.924], [-1.515, 6.172, 10.044], [-6.094, 7.193, 9.971], [-3.035, 12.275, 10.122], [1.528, 6.151, 10.299], [-0.026, 3.43, 10.65], [-1.475, 9.283, 10.683], [-4.553, 9.445, 10.64], [-2.948, 3.031, 10.792], [-4.583, 5.262, 11.654], [-2.941, 11.321, 11.732], [-1.682, 5.458, 11.758], [-1.45, 10.395, 12.036], [-0.248, 4.334, 12.18], [3.111, 4.275, 12.151], [-2.528, 2.25, 12.347], [-3.203, 5.906, 12.641], [1.526, 6.015, 12.735], [-4.309, 8.06, 13.141], [-1.592, 9.834, 13.693], [-0.56, 2.729, 14.026], [-3.003, 9.188, 14.709], [3.213, 6.458, 14.731], [2.234, 4.078, 14.701], [1.259, 8.102, 14.749], [-4.034, 6.054, 15.003], [-5.95, 7.718, 14.965], [-2.303, 4.333, 14.811], [0.327, 5.702, 14.91], [-0.415, 9.887, 15.075], [-2.956, 6.898, 17.082], [-4.037, 10.802, 16.85], [-1.942, 2.664, 16.883], [-5.645, 5.638, 16.975], [0.885, 3.597, 16.868], [-0.162, 7.644, 16.828], [-0.043, 1.066, 16.778], [-1.118, 5.185, 16.832], [-2.028, 9.297, 16.966], [-6.327, 7.806, 18.968], [0.306, 5.774, 18.893], [-0.685, 9.87, 19.059], [3.151, 6.599, 18.965], [-2.459, 4.616, 18.906], [-3.44, 8.744, 19.078], [1.249, 8.252, 18.874], [-4.374, 6.244, 19.116], [2.208, 4.151, 18.962], [-1.866, 2.746, 20.859], [-3.057, 6.847, 21.147], [-4.083, 10.814, 21.085], [-0.117, 7.731, 20.896], [-5.644, 5.609, 21.173], [0.838, 3.572, 21.047], [-2.063, 9.28, 21.166], [-0.051, 1.04, 21.167], [-1.077, 5.254, 20.98]]}}, {"contact_face": "(100)", "contact_strains_percent": [3.8, 2.9], "area_angstrom2": 74.5, "formula": "Al38Ga65O104Pt16", "electron_barrier_eV": -0.04, "hole_barrier_eV": 4.23, "interface_energy_J_per_m2": -1.01, "rough_electron_barriers_at_the_semiconductors_upper_and_lower_faces_from_the_field_in_its_middle_eV": [-0.44, 0.36], "k_mesh": [4, 2, 1], "largest_force_eV_per_angstrom": 0.116, "relaxation_settled": true, "thickest_mixed_layer_angstrom": 1.2, "contact_atoms": 54, "contact_atoms_over_3.6_angstrom_from_the_semiconductors": 27, "structure_from_the_learned_potential": {"lattice_angstrom": [[-6.077, 0.0, 0.0], [0.0, -12.256, 0.0], [-0.141, -1.872, 36.466]], "species": ["Al", "Al", "Al", "Al", "Al", "Al", "Al", "Al", "Pt", "Pt", "Pt", "Pt", "Al", "Al", "Al", "Al", "O", "Al", "Al", "Al", "Al", "O", "O", "O", "O", "O", "O", "O", "O", "Ga", "Ga", "O", "O", "Ga", "Ga", "O", "O", "Ga", "Ga", "Ga", "Ga", "O", "O", "O", "O", "O", "O", "O", "O", "Ga", "Ga", "Ga", "Ga", "O", "O", "O", "O", "Ga", "Ga", "Ga", "Ga", "O", "O", "O", "O", "O", "O", "O", "O", "Ga", "Ga", "Ga", "Ga", "O", "O", "O", "O", "Ga", "Ga", "Ga", "Ga", "O", "O", "O", "O", "O", "O", "O", "O", "Ga", "Ga", "Ga", "Ga", "O", "O", "O", "O", "Ga", "Ga", "Ga", "Ga", "O", "O", "O", "O", "O", "O", "O", "O", "Ga", "Ga", "Ga", "Ga", "O", "O", "O", "O", "Ga", "Ga", "Ga", "Ga", "O", "O", "O", "O", "O", "O", "O", "O", "Ga", "Ga", "Ga", "Ga", "O", "O", "O", "O", "Ga", "Ga", "Ga", "Ga", "O", "O", "O", "O", "O", "O", "O", "O", "Ga", "Ga", "Ga", "Ga", "O", "O", "O", "O", "Ga", "Ga", "Ga", "Ga", "O", "O", "O", "O", "O", "O", "O", "O", "Ga", "Ga", "Ga", "Ga", "Ga", "O", "O", "Ga", "Ga", "O", "O", "Ga", "O", "O", "O", "O", "O", "O", "O", "Al", "Al", "Al", "Al", "Al", "Al", "Pt", "Ga", "Pt", "Pt", "Pt", "Al", "Al", "Al", "Al", "Al", "Al", "Al", "Al", "Pt", "Pt", "Pt", "Pt", "Al", "Al", "Al", "Al", "Al", "Al", "Al", "Al", "Pt", "Pt", "Pt", "Pt"], "cartesian_positions_angstrom": [[-4.292, -9.548, -15.827], [-1.082, -9.526, -15.829], [-4.179, -6.362, -15.764], [-4.102, -3.254, -15.535], [-4.268, -0.189, -15.568], [-1.165, -0.236, -15.584], [-0.98, -6.304, -15.587], [-1.052, -3.292, -15.479], [-2.694, -7.994, -14.668], [-2.727, -1.551, -14.069], [-5.348, -5.096, -14.049], [-5.794, -10.878, -14.058], [-4.192, -9.245, -13.159], [-1.433, -9.39, -13.117], [-4.617, -3.11, -12.793], [-1.594, -3.578, -12.71], [-1.952, -5.369, -12.646], [-4.12, -12.036, -12.645], [-1.357, -12.159, -12.642], [-3.547, -6.268, -12.344], [-0.521, -6.429, -12.269], [-0.105, -2.761, -11.92], [-4.355, -7.997, -11.884], [-1.2, -8.102, -11.872], [-3.12, -2.997, -11.81], [-4.388, -12.206, -10.871], [-1.372, -12.204, -10.849], [-0.116, -6.013, -10.606], [-3.236, -6.029, -10.587], [-4.426, -8.81, -10.166], [-1.372, -8.859, -10.13], [-2.914, -9.879, -10.12], [-5.93, -9.898, -10.1], [-0.079, -2.833, -10.03], [-3.121, -2.909, -9.948], [-1.572, -3.836, -9.779], [-4.667, -3.817, -9.719], [-5.949, -11.812, -9.658], [-2.924, -11.815, -9.634], [-1.646, -5.726, -9.457], [-4.687, -5.719, -9.416], [-6.046, -1.405, -8.892], [-3.006, -1.429, -8.877], [-1.548, -7.596, -8.815], [-4.591, -7.609, -8.787], [-4.516, -11.626, -8.235], [-1.491, -11.622, -8.231], [-3.064, -5.527, -8.049], [-0.038, -5.54, -8.042], [-1.497, -1.234, -7.425], [-4.534, -1.237, -7.422], [-3.068, -7.434, -7.377], [-0.026, -7.434, -7.37], [-3.052, -9.36, -7.204], [-0.02, -9.362, -7.201], [-1.501, -3.154, -7.131], [-4.536, -3.151, -7.104], [-4.572, -10.334, -6.834], [-1.536, -10.339, -6.827], [-6.059, -4.158, -6.784], [-3.018, -4.16, -6.774], [-4.578, -7.078, -6.26], [-3.019, -0.876, -6.284], [-1.544, -7.088, -6.264], [0.018, -0.878, -6.287], [-4.561, -10.772, -5.062], [-3.034, -4.651, -5.03], [-1.522, -10.775, -5.057], [0.001, -4.645, -5.035], [-4.557, -7.505, -4.484], [-3.038, -1.377, -4.484], [-1.519, -7.505, -4.484], [0.0, -1.377, -4.484], [-4.557, -2.371, -4.196], [-3.038, -8.498, -4.196], [-1.519, -2.371, -4.196], [0.0, -8.498, -4.196], [-4.557, -4.28, -3.866], [-3.038, -10.408, -3.866], [-1.519, -4.28, -3.866], [0.0, -10.408, -3.866], [-4.557, -6.171, -3.178], [-3.038, -0.043, -3.178], [-1.519, -6.171, -3.178], [0.0, -0.043, -3.178], [-4.557, -10.242, -2.462], [-3.038, -4.115, -2.462], [-1.519, -10.242, -2.462], [0.0, -4.115, -2.462], [-4.557, -12.133, -1.775], [-3.038, -6.005, -1.775], [-1.519, -12.133, -1.775], [0.0, -6.005, -1.775], [-4.557, -1.787, -1.445], [-3.038, -7.915, -1.445], [-1.519, -1.787, -1.445], [0.0, -7.915, -1.445], [-4.557, -8.908, -1.156], [-3.038, -2.78, -1.156], [-1.519, -8.908, -1.156], [0.0, -2.78, -1.156], [-4.557, -5.652, -0.616], [-3.038, -11.78, -0.616], [-1.519, -5.652, -0.616], [0.0, -11.78, -0.616], [-4.557, -9.376, 0.616], [-3.038, -3.248, 0.616], [-1.519, -9.376, 0.616], [0.0, -3.248, 0.616], [-4.557, -6.119, 1.156], [-3.038, -12.247, 1.156], [-1.519, -6.119, 1.156], [0.0, -12.247, 1.156], [-4.557, -0.985, 1.445], [-3.038, -7.113, 1.445], [-1.519, -0.985, 1.445], [0.0, -7.113, 1.445], [-4.557, -2.894, 1.775], [-3.038, -9.022, 1.775], [-1.519, -2.894, 1.775], [0.0, -9.022, 1.775], [-4.557, -4.785, 2.462], [-3.038, -10.913, 2.462], [-1.519, -4.785, 2.462], [0.0, -10.913, 2.462], [-4.557, -8.857, 3.178], [-3.038, -2.729, 3.178], [-1.519, -8.857, 3.178], [0.0, -2.729, 3.178], [-4.557, -10.747, 3.866], [-3.038, -4.619, 3.866], [-1.519, -10.747, 3.866], [0.0, -4.619, 3.866], [-4.557, -0.401, 4.196], [-3.038, -6.529, 4.196], [-1.519, -0.401, 4.196], [0.0, -6.529, 4.196], [-4.557, -7.522, 4.484], [-3.038, -1.394, 4.484], [-1.519, -7.522, 4.484], [0.0, -1.394, 4.484], [-4.559, -4.244, 5.05], [-3.034, -10.41, 5.103], [-1.519, -4.244, 5.05], [-0.001, -10.377, 5.041], [-4.554, -8.007, 6.281], [-3.031, -1.791, 6.3], [-1.542, -7.998, 6.289], [0.017, -1.816, 6.274], [-0.003, -10.866, 6.766], [-1.518, -4.706, 6.798], [-4.568, -4.692, 6.802], [-3.028, -10.871, 6.863], [-3.046, -5.676, 7.165], [-0.003, -5.707, 7.172], [-4.568, -11.788, 7.279], [-1.5, -11.809, 7.286], [-0.007, -7.624, 7.39], [-1.507, -1.499, 7.407], [-3.051, -7.575, 7.414], [-4.538, -1.473, 7.431], [-0.036, -9.551, 8.114], [-1.508, -3.377, 8.123], [-4.537, -3.367, 8.131], [-3.059, -9.572, 8.311], [-6.068, -1.321, 8.762], [-4.505, -7.471, 8.814], [-1.568, -7.446, 8.835], [-3.044, -1.258, 8.929], [-4.643, -9.409, 9.428], [-2.98, -3.17, 9.522], [-6.02, -3.198, 9.526], [-1.548, -9.279, 9.56], [-0.133, 0.027, 9.936], [-6.0, -5.089, 9.935], [-2.97, -5.074, 9.981], [-4.484, -6.088, 10.072], [-1.444, -6.061, 10.091], [-1.623, -11.164, 10.26], [-4.644, -11.231, 10.278], [-3.128, -0.263, 10.544], [-6.043, -8.915, 10.556], [-1.446, -2.769, 10.641], [-4.501, -2.86, 10.674], [-2.765, -9.166, 11.305], [-4.464, -7.015, 11.681], [-6.09, -0.661, 11.661], [-1.352, -6.906, 11.736], [-5.968, -7.968, 12.061], [-1.914, -10.559, 12.18], [-1.183, -1.941, 12.194], [-2.897, -7.656, 12.357], [-5.072, -11.575, 12.342], [-4.326, -2.676, 12.42], [-3.048, -0.461, 13.133], [-2.592, -4.35, 13.35], [-0.037, -9.816, 13.672], [-0.161, -3.449, 13.883], [-3.183, -6.605, 14.552], [-1.497, -11.363, 14.972], [-4.445, -1.974, 15.031], [-4.416, -11.316, 15.012], [-1.598, -1.84, 15.035], [-1.367, -8.236, 15.115], [-4.571, -8.529, 15.116], [-4.687, -4.78, 15.276], [-1.225, -5.295, 15.304], [-2.853, -9.819, 16.502], [-5.739, -6.737, 16.55], [-2.822, -3.6, 16.47], [-5.956, -0.567, 16.448], [-4.232, -8.219, 17.954], [-1.249, -5.157, 18.057], [-4.394, -2.132, 17.932], [-1.343, -11.323, 17.883], [-4.271, -5.177, 18.065], [-1.283, -2.147, 17.968], [-4.368, -11.375, 17.859], [-1.279, -8.214, 17.957], [-5.84, -9.79, 19.287], [-2.725, -6.672, 19.484], [-5.832, -3.65, 19.472], [-2.846, -0.643, 19.354]]}, "structure_relaxed_in_r2scan": {"lattice_angstrom": [[-6.077, 0.0, 0.0], [0.0, -12.256, 0.0], [-0.092, -1.816, 36.4]], "species": ["Al", "Al", "Al", "Al", "Al", "Al", "Al", "Al", "Pt", "Pt", "Pt", "Pt", "Al", "Al", "Al", "Al", "O", "Al", "Al", "Al", "Al", "O", "O", "O", "O", "O", "O", "O", "O", "Ga", "Ga", "O", "O", "Ga", "Ga", "O", "O", "Ga", "Ga", "Ga", "Ga", "O", "O", "O", "O", "O", "O", "O", "O", "Ga", "Ga", "Ga", "Ga", "O", "O", "O", "O", "Ga", "Ga", "Ga", "Ga", "O", "O", "O", "O", "O", "O", "O", "O", "Ga", "Ga", "Ga", "Ga", "O", "O", "O", "O", "Ga", "Ga", "Ga", "Ga", "O", "O", "O", "O", "O", "O", "O", "O", "Ga", "Ga", "Ga", "Ga", "O", "O", "O", "O", "Ga", "Ga", "Ga", "Ga", "O", "O", "O", "O", "O", "O", "O", "O", "Ga", "Ga", "Ga", "Ga", "O", "O", "O", "O", "Ga", "Ga", "Ga", "Ga", "O", "O", "O", "O", "O", "O", "O", "O", "Ga", "Ga", "Ga", "Ga", "O", "O", "O", "O", "Ga", "Ga", "Ga", "Ga", "O", "O", "O", "O", "O", "O", "O", "O", "Ga", "Ga", "Ga", "Ga", "O", "O", "O", "O", "Ga", "Ga", "Ga", "Ga", "O", "O", "O", "O", "O", "O", "O", "O", "Ga", "Ga", "Ga", "Ga", "Ga", "O", "O", "Ga", "Ga", "O", "O", "Ga", "O", "O", "O", "O", "O", "O", "O", "Al", "Al", "Al", "Al", "Al", "Al", "Pt", "Ga", "Pt", "Pt", "Pt", "Al", "Al", "Al", "Al", "Al", "Al", "Al", "Al", "Pt", "Pt", "Pt", "Pt", "Al", "Al", "Al", "Al", "Al", "Al", "Al", "Al", "Pt", "Pt", "Pt", "Pt"], "cartesian_positions_angstrom": [[-4.331, -9.58, -15.827], [-1.055, -9.628, -15.851], [-4.246, -6.38, -15.722], [-4.153, -3.216, -15.528], [-4.303, -0.205, -15.592], [-1.159, -0.248, -15.574], [-0.968, -6.216, -15.574], [-1.092, -3.28, -15.44], [-2.633, -8.013, -14.788], [-2.778, -1.498, -14.067], [-5.332, -5.06, -13.996], [-5.765, -10.872, -14.049], [-4.094, -9.252, -13.193], [-1.329, -9.293, -13.172], [-4.6, -3.024, -12.824], [-1.606, -3.534, -12.749], [-1.953, -5.332, -12.6], [-4.162, -12.097, -12.645], [-1.357, -12.115, -12.649], [-3.575, -6.194, -12.364], [-0.503, -6.364, -12.28], [-0.107, -2.744, -11.889], [-4.26, -8.018, -11.893], [-1.136, -8.071, -11.86], [-3.123, -3.025, -11.768], [-4.379, -12.209, -10.829], [-1.362, -12.176, -10.822], [-0.134, -5.991, -10.579], [-3.255, -6.012, -10.571], [-4.414, -8.805, -10.198], [-1.364, -8.852, -10.16], [-2.902, -9.868, -10.04], [-5.917, -9.88, -10.026], [-0.081, -2.843, -10.033], [-3.122, -2.911, -9.945], [-1.573, -3.824, -9.673], [-4.671, -3.803, -9.624], [-5.924, -11.81, -9.685], [-2.897, -11.811, -9.649], [-1.674, -5.722, -9.482], [-4.706, -5.708, -9.42], [-6.047, -1.411, -8.861], [-3.005, -1.434, -8.841], [-1.549, -7.598, -8.801], [-4.59, -7.613, -8.777], [-4.524, -11.628, -8.202], [-1.503, -11.624, -8.192], [-3.061, -5.533, -8.022], [-0.027, -5.547, -8.007], [-1.494, -1.226, -7.437], [-4.532, -1.229, -7.436], [-3.069, -7.43, -7.394], [-0.029, -7.43, -7.387], [-3.06, -9.348, -7.129], [-0.026, -9.35, -7.128], [-1.496, -3.138, -7.043], [-4.531, -3.136, -7.025], [-4.58, -10.336, -6.838], [-1.544, -10.34, -6.828], [-6.053, -4.154, -6.786], [-3.013, -4.157, -6.776], [-4.578, -7.081, -6.245], [-3.019, -0.87, -6.261], [-1.545, -7.087, -6.249], [0.019, -0.872, -6.265], [-4.561, -10.756, -5.037], [-3.034, -4.64, -5.008], [-1.523, -10.76, -5.031], [0.003, -4.634, -5.012], [-4.557, -7.505, -4.484], [-3.038, -1.377, -4.484], [-1.519, -7.505, -4.484], [0.0, -1.377, -4.484], [-4.557, -2.371, -4.196], [-3.038, -8.498, -4.196], [-1.519, -2.371, -4.196], [0.0, -8.498, -4.196], [-4.557, -4.28, -3.866], [-3.038, -10.408, -3.866], [-1.519, -4.28, -3.866], [0.0, -10.408, -3.866], [-4.557, -6.171, -3.178], [-3.038, -0.043, -3.178], [-1.519, -6.171, -3.178], [0.0, -0.043, -3.178], [-4.557, -10.242, -2.462], [-3.038, -4.115, -2.462], [-1.519, -10.242, -2.462], [0.0, -4.115, -2.462], [-4.557, -12.133, -1.775], [-3.038, -6.005, -1.775], [-1.519, -12.133, -1.775], [0.0, -6.005, -1.775], [-4.557, -1.787, -1.445], [-3.038, -7.915, -1.445], [-1.519, -1.787, -1.445], [0.0, -7.915, -1.445], [-4.557, -8.908, -1.156], [-3.038, -2.78, -1.156], [-1.519, -8.908, -1.156], [0.0, -2.78, -1.156], [-4.557, -5.652, -0.616], [-3.038, -11.78, -0.616], [-1.519, -5.652, -0.616], [0.0, -11.78, -0.616], [-4.557, -9.376, 0.616], [-3.038, -3.248, 0.616], [-1.519, -9.376, 0.616], [0.0, -3.248, 0.616], [-4.557, -6.119, 1.156], [-3.038, -12.247, 1.156], [-1.519, -6.119, 1.156], [0.0, -12.247, 1.156], [-4.557, -0.985, 1.445], [-3.038, -7.113, 1.445], [-1.519, -0.985, 1.445], [0.0, -7.113, 1.445], [-4.557, -2.894, 1.775], [-3.038, -9.022, 1.775], [-1.519, -2.894, 1.775], [0.0, -9.022, 1.775], [-4.557, -4.785, 2.462], [-3.038, -10.913, 2.462], [-1.519, -4.785, 2.462], [0.0, -10.913, 2.462], [-4.557, -8.857, 3.178], [-3.038, -2.729, 3.178], [-1.519, -8.857, 3.178], [0.0, -2.729, 3.178], [-4.557, -10.747, 3.866], [-3.038, -4.619, 3.866], [-1.519, -10.747, 3.866], [0.0, -4.619, 3.866], [-4.557, -0.401, 4.196], [-3.038, -6.529, 4.196], [-1.519, -0.401, 4.196], [0.0, -6.529, 4.196], [-4.557, -7.522, 4.484], [-3.038, -1.394, 4.484], [-1.519, -7.522, 4.484], [0.0, -1.394, 4.484], [-4.559, -4.262, 5.024], [-3.032, -10.411, 5.059], [-1.518, -4.262, 5.023], [-0.002, -10.392, 5.012], [-4.547, -8.013, 6.254], [-3.027, -1.819, 6.274], [-1.532, -7.999, 6.264], [0.013, -1.827, 6.258], [0.004, -10.863, 6.767], [-1.518, -4.713, 6.798], [-4.567, -4.704, 6.802], [-3.023, -10.852, 6.852], [-3.044, -5.695, 7.097], [-0.002, -5.723, 7.103], [-4.552, -11.814, 7.148], [-1.504, -11.819, 7.199], [0.004, -7.642, 7.402], [-1.514, -1.502, 7.431], [-3.041, -7.597, 7.418], [-4.533, -1.48, 7.442], [-0.013, -9.544, 8.08], [-1.504, -3.389, 8.101], [-4.543, -3.376, 8.106], [-3.034, -9.547, 8.251], [-6.07, -1.31, 8.756], [-4.505, -7.468, 8.776], [-1.55, -7.452, 8.808], [-3.038, -1.281, 8.892], [-4.613, -9.438, 9.433], [-2.975, -3.179, 9.535], [-6.012, -3.206, 9.53], [-1.537, -9.293, 9.582], [-0.081, 0.034, 9.982], [-5.993, -5.109, 9.879], [-2.962, -5.098, 9.912], [-4.478, -6.105, 10.071], [-1.435, -6.076, 10.091], [-1.591, -11.176, 10.229], [-4.581, -11.268, 10.024], [-3.152, -0.227, 10.554], [-6.016, -8.913, 10.527], [-1.438, -2.807, 10.621], [-4.5, -2.892, 10.664], [-2.765, -9.182, 11.234], [-4.446, -7.046, 11.647], [-6.114, -0.715, 11.668], [-1.339, -6.944, 11.703], [-5.947, -8.012, 12.075], [-1.947, -10.58, 12.198], [-1.237, -2.01, 12.218], [-2.882, -7.688, 12.363], [-5.246, -11.796, 12.7], [-4.336, -2.729, 12.439], [-3.064, -0.504, 13.105], [-2.568, -4.409, 13.304], [-0.09, -9.806, 13.687], [-0.154, -3.453, 13.909], [-3.185, -6.611, 14.506], [-1.535, -11.37, 14.963], [-4.447, -1.946, 15.029], [-4.397, -11.27, 15.079], [-1.605, -1.833, 15.04], [-1.39, -8.225, 15.141], [-4.608, -8.508, 15.11], [-4.669, -4.776, 15.318], [-1.291, -5.218, 15.381], [-2.872, -9.798, 16.5], [-5.788, -6.722, 16.53], [-2.848, -3.514, 16.499], [-5.982, -0.528, 16.403], [-4.218, -8.144, 17.933], [-1.289, -5.108, 18.085], [-4.416, -2.048, 17.936], [-1.359, -11.3, 17.862], [-4.286, -5.148, 18.05], [-1.27, -2.088, 17.957], [-4.386, -11.383, 17.869], [-1.336, -8.178, 17.965], [-5.835, -9.712, 19.237], [-2.752, -6.631, 19.504], [-5.834, -3.601, 19.424], [-2.824, -0.609, 19.348]]}}], "notes_on_the_results": {"notes": ["in cells 1 and 2 one or more of the contact's atoms have at least four O neighbours, as in their oxide, which the mixed layer's thickness can miss; the barrier is that of this reacted interface", "in cells 1, 2 and 3 the two interfaces together hold much more O than the semiconductor's formula gives, as the search could add and remove atoms; a real contact with less O to draw on could have another barrier", "at electron barriers under 0.31 eV the Fermi level is inside r²SCAN's own conduction band, whose electrons may hold the barrier up", "in 1 of its 3 cells the two crystals have mixed, so the interface isn't abrupt: the barrier there is that of the mixed layer found, and not of the contact's own crystal and face, and the interface energy includes the heat of that reaction, as far as this thin cell and short search let it go", "the search could add or remove atoms at the chemical potentials given, as if from a reservoir, and the interface energy includes what that gained; had the two crystals been their only source, with pure elements left over, the same cells would give 0.45 J/m², or less if those elements reacted in turn", "the valence edge is the highest level on the k-mesh, without spin–orbit coupling, so the gap and the hole barrier may be a little over this method's converged values"]}, "run_times": ["structure search with the learned potential PET-MAD, 4 runs (223 to 233 atoms): 646 to 998 s each on 16 vCPUs (AMD EPYC, Intel Xeon).", "r²SCAN relaxation, 3 runs (223 to 230 atoms): 318 to 469 s each on 16 vCPUs (AMD EPYC, Intel Xeon).", "r²SCAN single point (230 atoms): 605 s on 16 vCPUs (AMD EPYC).", "r²SCAN single point, 2 runs (223 to 230 atoms): 144 to 788 s each on 16 vCPUs (AMD EPYC, Intel Xeon)."]}